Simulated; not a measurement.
{"formula": "Y2CoAl3", "space_group": "R-3m", "property": "Bader charges", "method": {"name": "r²SCAN, with Bader's analysis of the density", "program": "our DFT code", "known_error": "In our tests on over 100 crystals, our DFT code's and VASP's mean charges of an element differed by 0.01 e in the median, and by about 0.3 e at most, in perchlorates, where our DFT code's match a calculation with all the electrons."}, "notes": ["Sites are numbered by element in the order of the structure's list, and are given only where an element's atoms differ by 0.05 e or more.", "A range is over the atoms of one site, which the magnetic order or its distortion makes unlike.", "A Bader charge is not an oxidation state: in a salt it's usually smaller, and in an alloy it also counts how the atoms share the space.", "Our own script averages the atoms' charges, and gives any maximum of the density on a bond between two like atoms of a non-metal or metalloid to those atoms.", "Electrons between the atoms, as in an electride, count as an atom's unless the density has a maximum there.", "The remaining notes are on the crystal's structure and ground state.", "r²SCAN puts the magnetic metals Cr, Fe and Co too low in energy beside many of their compounds, so one that has been made can seem unstable, most of all where that element is among its competing phases.", "r²SCAN can give a metal moments that are too large, or that the real one lacks, and can choose the wrong order."], "caution": "The crystal's structure or ground state is in some doubt; see the notes after the results.", "values": {"mean_charges_e": {"Y": 1.44, "Co": -1.27, "Al": -0.54}, "charges_of_unlike_sites_e": {"Al": {"from": -0.55, "to": -0.5}}, "mean_basin_volumes_Å3": {"Y": 16.4, "Co": 21.2, "Al": 20.0}}, "structure": {"cell": {"a": 5.476, "c": 13.165}, "sites": [["Y", "6c", 0, 0, 0.3747], ["Co", "3a", 0, 0, 0], ["Al", "9d", 0.5, 0, 0.5]], "relaxed_in": "r²SCAN", "starting_structure": "a calculated one from the Alexandria database"}, "ground_state": {"method": "r²SCAN", "program": "our DFT code", "energy_above_hull_meV_per_atom": 32, "magnetic_order": "antiferromagnetic"}, "notes_on_the_results": {"notes": ["The remaining notes are on the crystal's structure and ground state.", "Another structure of this formula, one built by analogy with a form of Er₂CoAl₃, in space group P6_3/mmc, lies 19 meV per atom below the crystal."]}, "run_times": {"this_property": ["Our DFT code, r²SCAN single point with Bader charges (12 atoms, 512 k-points, spin-polarised): 41 s on 16 vCPUs (Intel Xeon)."]}}